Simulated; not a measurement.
{"formula": "NH4Au(SCN)2", "space_group": "C2/c", "property": "band gap", "method": {"name": "HSE06, without phonons or spin–orbit coupling, but for the values that name the coupling", "program": "dft", "known_error": ""}, "notes": ["The change that spin–orbit coupling makes to the gap is from HSE06 made self-consistent with it.", "Coordinates of k are in the reciprocal axes of the conventional cell."], "structure": {"cell": {"a": 12.832, "b": 6.212, "c": 17.639, "beta": 110.49}, "sites": [["Au", "4e", 0, 0.1783, 0.25], ["Au", "4e", 0, 0.6768, 0.25], ["C", "8f", 0.0128, 0.0479, 0.9123], ["C", "8f", 0.2317, 0.4511, 0.8636], ["N", "8f", 0.0135, 0.2246, 0.9355], ["N", "8f", 0.1712, 0.496, 0.5538], ["N", "8f", 0.235, 0.0395, 0.5741], ["H", "8f", 0.1204, 0.3733, 0.5594], ["H", "8f", 0.1213, 0.3799, 0.022], ["H", "8f", 0.2206, 0.4535, 0.1102], ["H", "8f", 0.2187, 0.4444, 0.5209], ["S", "8f", 0.0121, 0.2049, 0.3835], ["S", "8f", 0.1899, 0.3128, 0.7775]], "relaxed_in": "r²SCAN+rVV10", "starting_structure": "a measured one from the Crystallography Open Database"}, "values": {"band_gap_eV": 3.51, "gap_type": "direct", "valence_top_at": "zone-boundary point k = (1, 0, 0)", "conduction_bottom_at": "zone-boundary point k = (1, 0, 0)", "least_direct_gap_eV": 3.51, "band_gap_with_spin_orbit_eV": 3.31, "least_direct_gap_with_spin_orbit_eV": 3.31}, "ground_state": {"method": "r²SCAN+rVV10", "program": "dft", "energy_above_hull_meV_per_atom": 158, "band_gap_eV": 2.75, "band_gap_with_spin_orbit_eV": 2.65, "magnetic_order": "none"}, "run_times": {"this_property": ["HSE06 single point with band energies (48 atoms, 15 k-points, bands at 7 k-points): 97 s on 32 vCPUs (Intel Xeon).", "HSE06 single point with band energies (48 atoms, 9 k-points, bands at 2 k-points): 30 s on 16 vCPUs (Intel Xeon).", "HSE06+SOC single point with band energies (48 atoms, 9 k-points, bands at 2 k-points): 3.7 min on 32 vCPUs (Intel Xeon).", "Together these used 3.0 vCPU-hours."]}}